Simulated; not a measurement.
{"formula": "PdCu3Au3", "space_group": "R-3", "property": "Bader charges", "method": {"name": "r²SCAN, with Bader's analysis of the density", "program": "our DFT code", "known_error": "In our tests on over 100 crystals, our DFT code's and VASP's mean charges of an element differed by 0.01 e in the median, and by about 0.3 e at most, in perchlorates, where our DFT code's match a calculation with all the electrons."}, "notes": ["A Bader charge is not an oxidation state: in a salt it's usually smaller, and in an alloy it also counts how the atoms share the space.", "Our own script averages the atoms' charges, and gives any maximum of the density on a bond between two like atoms of a non-metal or metalloid to those atoms.", "Electrons between the atoms, as in an electride, count as an atom's unless the density has a maximum there.", "The values leave out spin–orbit coupling."], "structure": {"cell": {"a": 7.288, "c": 13.394}, "sites": [["Pd", "6c", 0, 0, 0.2401], ["Cu", "18f", 0.0481, 0.2294, 0.9187], ["Au", "18f", 0.0304, 0.243, 0.4148]], "relaxed_in": "r²SCAN", "starting_structure": "a calculated one from the Alexandria database"}, "values": {"mean_charges_e": {"Pd": -0.13, "Cu": 0.28, "Au": -0.24}, "mean_basin_volumes_Å3": {"Pd": 15.7, "Cu": 11.3, "Au": 17.7}}, "ground_state": {"method": "r²SCAN", "program": "our DFT code", "energy_above_hull_meV_per_atom": 35, "magnetic_order": "none"}, "run_times": {"this_property": ["Our DFT code, r²SCAN single point with Bader charges (14 atoms, 484 k-points): 40 s on 16 vCPUs (Intel Xeon)."]}}